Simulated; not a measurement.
{"film": "amorphous In–Ga–Zn oxide (In:Ga:Zn = 2:1:2)", "defect": "an oxygen vacancy", "method": "Plane-wave PAW DFT in VASP 6.6.1, with the potentials In_d, Ga_d_GW, Zn, O and H, at 450 eV, in a periodic amorphous cell of about 72 metal atoms, made self-consistent at the one k-point (¼, ¼, ¼). Each run begins with a rough one in PBEsol, which in a charged cell gives a BRMIX warning, as it starts from neutral atoms. Every run is a single point at a structure that r²SCAN relaxed in our DFT code, in a cell that a learned potential had quenched. A defect's structure is a minimum from a search about one site. It needn't be the lowest there, nor its charge the stable one. The cell has one defect for about 100 O, and a uniform background cancels any charge. Its O are matched to the perfect film's by the least movement, which also names any vacant site, and a distance from the defect is from the nearest of that site and its H. The O K edge is the absorption of X-rays by one O's 1s electron, in the dipole approximation, as the mean of three polarisations. The cell is made self-consistent, without spin, with a whole 1s electron or half of one taken from that O and from the cell, in the meta-GGA r²SCAN or LAK. With that density held, the empty levels are found at four special k-points. A line's energy is its level, plus the cost in total energy of the whole hole in the same functional, plus one constant for each method, which puts crystalline ZnO's highest peak at 537.6 eV, the median of seven published spectra, which span 1.1 eV. Lines are Gaussians, 1 eV wide at half height, and there are no vibrations or excitations of a second electron. Everything is for 528 to 548 eV. The edge is where the cross-section first reaches 0.25 Mb, the mean energy is weighted by it, and a peak is a maximum that stands out by 3% of the highest. An initial-state shift is the depth of r²SCAN's 1s level with no hole, less the mean in the perfect cell. For that, the levels of the half of the atoms that lie furthest from the defect are aligned with the perfect cell's. The O is the hydroxyl's, or at a vacancy the one within 4 Å whose level the vacancy changes most, up or down. It's compared with the O at the same site of the perfect film. A film's spectrum would be the mean over all its O. The initial-state shifts aren't corrected for the charged defect's periodic images or background. In, Ga and Zn count as bonded to O within 2.65, 2.35 and 2.5 Å, and to H within 2.45, 2.2 and 2.25, and H to O within 1.3.", "film's_making": "The film is modelled by 7 cubic, periodic and stoichiometric cells of 161 atoms, with no surface and no hydrogen of their own. A learned potential cooled each from a melt, at 10 K/ps from 1,900 to 700 K, at no pressure. 1 more of this film's cells was dropped for beginning to crystallise. r²SCAN relaxed the cells to zero pressure, though a cube keeps a shear stress of about 1 GPa, and aged them: it put a vacancy (neutral, and +2) or a proton at each O, or a hydride beside each metal atom, relaxed, undid that and relaxed again, and kept any form that was over 0.04 eV lower with no O–O or metal–metal bond. A wider search can still find lower ones. A sputtered or ALD film isn't made so, and its structure may differ.", "known_errors": "At three sites in r²SCAN with a whole hole, a 3×3×3 mesh in place of the four k-points changed the cross-section by 1% on average, and moved the edge and peaks by at most 0.1 eV, though a faint peak can come or go. No larger cell was tried, and no second code has repeated a spectrum.", "lab_check": "Six measured peaks of crystalline β-Ga₂O₃, In₂O₃ and Mg(OH)₂ were compared with our nearest ones. On the scale that we had fixed beforehand, from the highest peaks of ZnO and MgO, r²SCAN's with a whole hole were 1.0 eV off on average, or 30% of the peaks' spacing, which misses our bar of 15%. That matched different peaks of MgO, so after seeing the spectra we set the scale here on ZnO alone. On it the miss is 0.5 eV (15%) with a whole hole in either functional, which is no fresh test. Half a hole does as well on the oxides, but gives no separate first peak in the hydroxide. The heights weren't checked, and we found no measured spectrum of a film like these or of a defect.", "series": "O K edges: oxygen vacancies in amorphous In–Ga–Zn oxide (In:Ga:Zn = 2:1:2)", "cell": {"name": "cell 5, site 114", "atoms_with_no_defect": "In28 Ga14 Zn28 O91", "side_Å": 12.76, "film's_density_g/cm³": 6.03}, "charge": "+2", "metals_about_the_vacant_site_in_the_perfect_film": "In2GaZn", "atoms_within_4_Å_of_the_defect_or_described_below,_by_their_numbers_in_this_cell,_xyz_in_Å": "the vacant site: 0.00 0.00 0.00; Ga 37: 0.83 1.41 -0.07; O 122: -1.09 1.17 -0.38; Zn 50: -1.17 -0.71 -1.34; O 114: 2.17 0.18 -0.61; O 100: -1.89 -1.29 0.59; In 17: -1.70 0.43 1.74; O 147: 1.28 1.58 1.68; In 19: 1.82 -1.98 -0.51; O 140: -0.17 -2.52 -1.08; O 86: -0.18 0.36 -2.86; O 70: 1.89 -1.85 1.55; O 143: -0.40 -0.36 3.18; O 111: 1.17 2.74 -1.27; In 4: 1.76 -0.17 2.77; O 146: -1.32 2.59 1.60; Ga 28: 1.14 1.73 -2.83; Zn 56: -1.20 -3.29 0.52; Ga 33: -2.09 2.85 -0.04; O 101: -2.92 -1.19 -2.09; O 72: 2.15 -1.73 -2.64", "about_this_form": ["A wider search in r²SCAN has since found a lower form at this site and charge.", "The film doesn't go back once this defect is undone, so its changes include a lasting rearrangement."], "O": "atom 122", "is": "the most changed O within 4 Å", "neighbours_(and_how_many_O_each_metal_has)": "Ga at 1.95 Å (4 O), Ga at 1.99 Å (4 O), Zn at 2.11 Å (5 O), In at 2.33 Å (5 O)", "from_the_defect_Å": 1.64, "in_the_perfect_film": "Ga at 1.82 Å (4 O), Ga at 1.87 Å (4 O), Zn at 2.01 Å (5 O)", "moved_from_there_Å": 1.54, "initial-state_shift_in_r²SCAN_eV": 0.85, "of_which_the_change_from_the_perfect_film_eV": 0.58, "absorption_in_the_perfect_film": {"cross-section_in_Mb_at_every_0.5_eV_from_528_eV": {"r²SCAN, whole hole": "0.00 0.00 0.00 0.00 0.00 0.00 0.01 0.04 0.10 0.21 0.38 0.61 0.83 1.08 1.34 1.31 1.04 0.84 0.81 0.83 0.78 0.71 0.59 0.49 0.45 0.42 0.41 0.42 0.43 0.44 0.46 0.41 0.37 0.41 0.41 0.35 0.31 0.30 0.32 0.36 0.39", "r²SCAN, half a hole": "0.00 0.00 0.00 0.00 0.00 0.01 0.03 0.07 0.12 0.19 0.30 0.45 0.60 0.83 1.20 1.41 1.26 1.09 1.10 1.06 0.99 0.89 0.74 0.67 0.64 0.59 0.55 0.55 0.55 0.57 0.52 0.46 0.50 0.52 0.47 0.41 0.38 0.36 0.39 0.42 0.41", "LAK, whole hole": "0.00 0.00 0.00 0.00 0.00 0.00 0.01 0.05 0.11 0.21 0.39 0.62 0.84 1.10 1.31 1.23 0.98 0.81 0.78 0.81 0.76 0.70 0.58 0.48 0.43 0.40 0.39 0.40 0.41 0.43 0.45 0.41 0.37 0.40 0.40 0.34 0.31 0.29 0.31 0.35 0.38"}, "peaks_in_eV_(and_Mb)": {"r²SCAN, whole hole": "535.2 (1.38), 542.9 (0.46), 544.7 (0.42)", "r²SCAN, half a hole": "535.5 (1.41), 544.3 (0.53)", "LAK, whole hole": "535.1 (1.32), 543.0 (0.45), 544.7 (0.41)"}, "edge_eV": {"r²SCAN, whole hole": 532.65, "r²SCAN, half a hole": 532.78, "LAK, whole hole": 532.63}, "mean_energy_eV": {"r²SCAN, whole hole": 538.69, "r²SCAN, half a hole": 539.08, "LAK, whole hole": 538.66}}, "absorption_with_the_defect": {"cross-section_in_Mb_at_every_0.5_eV_from_528_eV": {"r²SCAN, whole hole": "0.00 0.00 0.00 0.00 0.00 0.01 0.06 0.18 0.48 0.99 1.23 1.13 1.00 0.83 0.76 0.74 0.66 0.58 0.52 0.47 0.44 0.42 0.43 0.45 0.44 0.43 0.41 0.41 0.41 0.43 0.43 0.42 0.44 0.49 0.58 0.62 0.57 0.52 0.47 0.45 0.48", "r²SCAN, half a hole": "0.00 0.00 0.00 0.00 0.00 0.03 0.09 0.19 0.42 0.80 1.10 1.33 1.28 1.06 0.96 0.92 0.87 0.78 0.67 0.61 0.55 0.52 0.54 0.55 0.52 0.50 0.49 0.47 0.48 0.48 0.47 0.47 0.49 0.57 0.66 0.68 0.63 0.57 0.53 0.54 0.55", "LAK, whole hole": "0.00 0.00 0.00 0.00 0.00 0.02 0.08 0.22 0.58 1.06 1.15 1.03 0.93 0.79 0.73 0.72 0.63 0.54 0.49 0.45 0.41 0.39 0.41 0.44 0.44 0.42 0.41 0.40 0.40 0.42 0.42 0.43 0.43 0.48 0.56 0.60 0.55 0.49 0.46 0.45 0.47"}, "peaks_in_eV_(and_Mb)": {"r²SCAN, whole hole": "532.9 (1.23), 545.4 (0.62)", "r²SCAN, half a hole": "533.7 (1.35), 545.3 (0.68)", "LAK, whole hole": "532.8 (1.17), 539.7 (0.44), 545.4 (0.60)"}, "edge_eV": {"r²SCAN, whole hole": 531.67, "r²SCAN, half a hole": 531.67, "LAK, whole hole": 531.55}, "mean_energy_eV": {"r²SCAN, whole hole": 538.7, "r²SCAN, half a hole": 538.75, "LAK, whole hole": 538.66}}, "change_from_the_perfect_film_eV": {"edge": {"r²SCAN, whole hole": -0.98, "r²SCAN, half a hole": -1.11, "LAK, whole hole": -1.08}, "mean energy": {"r²SCAN, whole hole": 0.01, "r²SCAN, half a hole": -0.32, "LAK, whole hole": 0.0}}, "run_times": ["r²SCAN ground state, with core levels and field gradients, in VASP, 2 runs (160 to 161 atoms): 564 to 615 s each on 16 vCPUs (AMD EPYC, Intel Xeon).", "r²SCAN single point with a core hole, and its absorption at that density, in VASP, 2 runs (160 to 161 atoms): 1,748 to 2,153 s each on 16 vCPUs (AMD EPYC, Intel Xeon).", "r²SCAN single point with half a core hole, and its absorption at that density, in VASP, 2 runs (160 to 161 atoms): 1,841 to 2,782 s each on 16 vCPUs (AMD EPYC, Intel Xeon).", "LAK single point with a core hole, and its absorption at that density, in VASP, 2 runs (160 to 161 atoms): 2,022 to 2,120 s each on 16 vCPUs (AMD EPYC).", "LAK ground state, with core levels and field gradients, in VASP, 2 runs (160 to 161 atoms): 592 to 862 s each on 16 vCPUs (AMD EPYC, Intel Xeon)."]}